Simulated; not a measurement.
{"film": "amorphous InGaZnO₄", "defect": "one H in an oxygen vacancy", "series": "Single H atoms in oxygen vacancies in amorphous InGaZnO₄, from site to site", "method": "Plane-wave PAW DFT in our DFT code, at the one k-point (¼, ¼, ¼) and at the film's own fixed lattice. r²SCAN found the structures, with the middle of a smooth cutoff at 330 eV in the searches and then at 540 eV. HSE06, DD-PBE0 and HISS are single points at those structures, at 510 eV. DD-PBE0 has 1/ε∞ = 0.276 of exact exchange, by the film's calculated ε∞, and HISS is a double range-separated hybrid. An even number of electrons was relaxed without spin, and then tested for a lower magnetic state in r²SCAN, but in the hybrids only at saddles with a narrow gap. \"HSE06, relaxed\" is no single point, but has each structure converged again in HSE06. At each charge DFT relaxed starting structures about the site, and for a full shell that stayed there a learned potential proposed more. The lowest form at the site was taken, which needn't be the lowest in the cell. Where hops were searched, it then settled, step by step, into any lower minimum that it reaches with its electrons kept, either over less than 0.2 eV or, if that minimum is no hop away, by a way no higher than its lowest hop. Values are for the settled form unless they say otherwise. Only forms with the H on metal were searched, and a hydroxyl beside trapped electrons may lie lower. Further electrons count as the defect's if a metal within 4.2 Å of the H has a good share of them, so their trap may be a new bond beside it. Some starts at −1 moved metals or an O by 1 to 3 Å to make room for one, and how fast such a form arises is unknown. The learned potential followed up only the first round of those starts, and only where that gave a new or lower form. A formation energy has the Fermi level at the conduction edge, counts O from ½O₂ and H from ½H₂ at rest, and has Kumagai and Oba's correction for a charge's images. A level (q/q′) is the Fermi level at which those charges tie. Levels are counted from the same method's conduction edge in the perfect cell, with its atoms at rest, so a negative one is in the gap and a positive one in the band. That edge is at Γ, from a 2×2×2 mesh. Electrons that spread over more than a quarter of the atoms are the band's, and give no value. Atoms' shares and charges, lengths and harmonic wavenumbers are r²SCAN's. A free energy adds the ideal gas and three modes for each atom that comes or goes, and no other change in the film's vibrations or edges. To see whether the glass itself had relaxed, each full shell's form was undone, with any missing O put back in the best of up to 25 holes. A form one hop away wasn't, and may include such a gain. It's the end of one of the lowest few hops, and others may end lower. In, Ga and Zn count as bonded to O within 2.65, 2.35 and 2.5 Å, and to H within 2.45, 2.2 and 2.25. A bond to O is broken or made if it passes that by 0.15 Å on both sides. Coordinates are in Å from the O, the vacant site, the H or the middle of two H.", "film's_making": "The film is modelled by 8 cubic, periodic and stoichiometric cells of 168 atoms, with no surface and no hydrogen of their own. A learned potential cooled each from a melt, at 10 K/ps from 1,900 to 700 K, at no pressure. r²SCAN relaxed the cells to zero pressure, though a cube keeps a shear stress of about 1 GPa, and aged them: it put a vacancy (neutral, and +2) or a proton at each O, or a hydride beside each metal atom, relaxed, undid that and relaxed again, and kept any form that was over 0.04 eV lower with no O–O or metal–metal bond. A wider search can still find lower ones. A sputtered or ALD film isn't made so, and its structure may differ.", "known_errors": "At 34 sites r²SCAN's search was repeated with twice the effort and another seed. Of their 60 forms, 49 kept their energy within 0.05 eV. Seven came out lower, by up to 0.4 eV (about 30% of r²SCAN's gap), and four higher, by up to 0.75. Forms in five compositions were relaxed again in cells eight times as large, in r²SCAN at the lower cutoff and with no new search. Some bare vacancies then gave their electrons to the band, and fell by 0.4 to 1.5 eV (30% of r²SCAN's gap or more), so the small cell can hold forms that a film wouldn't. They were all three neutral ones whose filled level lay within 0.3 eV of the conduction edge, three of 13 from there to 0.7, and seven of nine at +1 within 0.6, but none of 13 deeper forms. With electrons kept at the defect, 39 levels moved by 0.05 eV (root mean square; 4% of that gap), and 81 formation energies by 0.06, but 20 others, in which more than five atoms move over 0.5 Å, by 0.18 (15%). At the same structures, 16 r²SCAN levels differed in VASP by 0.04 eV, and 40 formation energies by 0.07 (root mean squares; 3 and 5% of the gap). From each method's conduction edge, 29 levels lay on average 0.57 eV higher in r²SCAN than in the RPA with G₀W₀'s edge, and 0.40 higher in HSE06 (19 and 14% of G₀W₀'s gap). DD-PBE0's and HISS's differed from the RPA's by 2 and 5% of it (root mean squares), though their gaps are 17% wider. Those tests were made before starts that rearrange the film were added at −1. With about twice the starts, that form's energy then stayed within 0.05 eV at 11 of 16 sites, fell at two, by up to 0.7 eV (about half of r²SCAN's gap), and rose at three, by up to 0.5. In cells eight times as large, 20 forms with two electrons trapped beside one H were relaxed again too. Five of the nine whose filled level lay over r²SCAN's conduction edge or within 0.3 eV of it gave them to the band, but none of 11 deeper ones. With their electrons kept, their levels moved by 0.05 eV (root mean square; 3% of r²SCAN's gap). ", "lab_check": "We found no measured thermodynamic level or formation energy of this defect in an amorphous film, so those and their trends with composition are unchecked. In crystalline ZnO, r²SCAN makes H on an O site a shallow donor, as is observed. Five of hydrogen's harmonic wavenumbers in crystalline ZnO and In₂O₃ were 5.3% from measured ones in r²SCAN (root mean square, with the stretches' anharmonicity taken out), which just misses our bar of 5%. This defect's two were 8% low and 5% high. HSE06's gap of amorphous InGaZnO₄ is 21% under measured ones, and DD-PBE0's and HISS's are 8 to 9% over.", "cell": {"atoms": "In24 Ga24 Zn24 O96", "side_Å": 12.93, "film's_density_g/cm³": 5.84}, "site": "cell 1, site 98 (InGaZn), an O that was chosen at random, apart from its cell's others", "that_O_in_the_perfect_film": {"its_metals_(and_how_many_O_each_has)": "Ga at 1.89 Å (5 O), Zn at 1.95 Å (4 O), In at 2.12 Å (6 O)", "Bader_charge_e": -1.3, "electron's_potential_energy_over_the_mean_at_O_eV": -0.01, "atoms_within_3.5_Å_xyz": "O 0.00 0.00 0.00; Ga -0.09 0.82 -1.70; Zn 1.59 0.24 1.09; In -0.65 -1.99 -0.35; Ga -2.03 0.23 1.20; O -0.87 -1.00 -2.36; O 0.70 2.53 -0.74; O -2.63 -0.83 -0.17; O -1.81 2.05 0.90; Ga -0.11 2.82 0.89; O -1.15 -0.31 2.75; O 0.94 1.90 2.13; O -1.78 1.62 -1.93; O 3.03 0.86 -0.05; O 1.20 -2.82 -0.74; O 2.10 -1.11 2.34"}, "cell's_gap_eV": {"r²SCAN": 1.29, "HSE06": 2.4, "DD-PBE0": 3.35, "HISS": 3.29, "HSE06, relaxed": 2.44}, "calculated_static_permittivity_in_the_correction": 13.1, "charges": [{"charge": "+1", "starting_structures": "28", "hydrogen_is": "H on metal", "hydrogen": [{"nearest_O_Å": 2.528, "its_metals": "Zn at 1.80 Å (3 O), Ga at 1.83 Å (4 O), In at 2.27 Å (5 O)", "Bader_charge_e": -0.49}], "from_the_chosen_site_Å": 0.39, "film's_change": {"furthest_move": "Zn by 0.75 Å", "move_over_0.5_Å": "1 Zn", "bonds_broken": "2 Zn–O", "bonds_made": "1 Zn–O"}, "atoms_within_3.5_Å_xyz": "H 0.00 0.00 0.00; Zn 1.28 0.25 1.24; Ga -0.39 0.77 -1.61; In -0.98 -2.04 -0.07; O -1.04 -1.01 -2.07; O 0.36 2.44 -0.56; O 2.71 0.88 0.14; O 0.91 -2.75 -0.45; O -2.76 -0.94 0.27; Ga -2.50 0.22 1.61; O 0.59 1.83 2.30; Ga -0.44 2.78 1.08; O -2.10 1.94 1.06; O -2.07 1.62 -1.74; O 1.74 -1.12 2.48; O -1.51 -0.30 3.06; O 2.25 -0.16 -2.62", "H's_wavenumbers_cm⁻¹": [1224, 927, 676], "formation_energy_eV": {"r²SCAN": 3.26, "HSE06": 3.3, "DD-PBE0": 3.73, "HISS": 3.91, "HSE06, relaxed": 3.33}, "of_which_the_images'_correction_in_r²SCAN_eV": 0.1, "to_add_for_a_free_energy_eV": {"for its O, against 0.2 bar of O₂": {"100 °C": -0.4}, "for its H, against 0.05 bar of H₂": {"100 °C": 0.29, "250 °C": 0.41}, "note": "Those two gases can't be in equilibrium together. In H₂, water sets a far lower potential for O, which wasn't calculated."}}, {"charge": "0", "starting_structures": "6, of which 6 gave electrons to the conduction band", "no_form": "r²SCAN found none here, and the hybrids weren't tried."}, {"charge": "−1", "starting_structures": "75, of which 53 gave electrons to the conduction band, 4 went to another place or bonding and 1 trapped their charge elsewhere in the film", "hydrogen_is": "H on metal", "hydrogen": [{"nearest_O_Å": 2.316, "its_metals": "Ga at 1.52 Å (3 O)", "Bader_charge_e": -0.35}], "trapped_electrons": {"of_the_highest_filled_level": "In with 3 O has 23% (and gains 0.79 e), Zn with 3 O has 16% (and gains 0.33 e)", "closest_of_those_metals": "In–Zn at 2.70 Å, against 3.48 in the perfect film"}, "from_the_chosen_site_Å": 1.94, "film's_change": {"furthest_move": "O by 1.09 Å", "move_over_0.5_Å": "2 O, 1 In and 1 Ga", "bonds_broken": "1 In–O and 1 Ga–O", "bonds_made": "3 In–O and 1 Zn–O"}, "atoms_within_3.5_Å_xyz": "H 0.00 0.00 0.00; Ga -1.08 -0.48 -0.96; O 1.94 -0.26 1.25; Zn 0.42 -1.01 2.30; O -0.45 2.45 0.85; O 1.64 -1.25 -1.67; O -2.67 0.55 -0.76; Zn 1.11 0.38 -2.58; O -0.84 0.15 -2.75; Ga 0.73 2.80 -0.46; Ga 2.72 -1.10 -0.22; O 1.83 1.85 -1.54; O -1.87 -2.12 -1.09; Ga -1.16 1.80 2.38; O -0.11 0.69 3.43", "H's_wavenumbers_cm⁻¹": [2086, 679, 551], "trapped_electrons'_Kohn–Sham_level_eV": {"r²SCAN": -0.12, "HSE06": -0.68, "DD-PBE0": -1.52, "HISS": -1.16, "HSE06, relaxed": -0.74}, "formation_energy_eV": {"r²SCAN": 5.06, "HSE06": 4.68, "DD-PBE0": 4.33, "HISS": 4.72, "HSE06, relaxed": 4.63}, "of_which_the_images'_correction_in_r²SCAN_eV": 0.08, "to_add_for_a_free_energy_eV": {"for its O, against 0.2 bar of O₂": {"100 °C": -0.4}, "for its H, against 0.05 bar of H₂": {"100 °C": 0.32}, "note": "Those two gases can't be in equilibrium together. In H₂, water sets a far lower potential for O, which wasn't calculated."}}], "level_(+1/−1)_from_the_conduction_edge_eV": {"r²SCAN": 0.9, "HSE06": 0.69, "DD-PBE0": 0.3, "HISS": 0.4, "HSE06, relaxed": 0.65}, "stable_charge_at_the_conduction_edge,_before_any_hop": {"r²SCAN": "+1", "HSE06": "+1", "DD-PBE0": "+1", "HISS": "+1", "HSE06, relaxed": "+1"}, "those_methods_agree_on_it": true, "formation_energy_of_this_site's_vacancy_with_no_H,_before_any_settling_elsewhere,_by_charge_eV": {"+2": {"r²SCAN": 3.83, "HSE06": 4.06, "DD-PBE0": 4.92, "HISS": 5.14, "HSE06, relaxed": 4.11}, "0": {"r²SCAN": 4.17, "HSE06": 4.0, "DD-PBE0": 4.08, "HISS": 4.52, "HSE06, relaxed": 3.99}}, "energy_of_filling_it_from_H₂,_for_each_H,_with_electrons_at_the_conduction_edge_eV": {"from charge 0 to +1": {"r²SCAN": -0.91, "HSE06": -0.7, "DD-PBE0": -0.34, "HISS": -0.61, "HSE06, relaxed": -0.66}, "from charge +2 to +1": {"r²SCAN": -0.56, "HSE06": -0.76, "DD-PBE0": -1.19, "HISS": -1.22, "HSE06, relaxed": -0.78}}, "notes": ["At charge −1, in r²SCAN, the highest filled level lies over the conduction edge or within 0.3 eV of it, so in a larger cell the band may take its electrons.", "At charge −1, a start in which the vacancy or its H went to another place or bonding lay 0.1 eV lower in the search."], "note_on_the_runs": "A run of rough relaxations has up to four, with the time of all and the steps of the longest.", "run_times": ["rough r²SCAN relaxations of a search, in our DFT code, 42 runs (168 atoms): 51 to 3,317 s each on 4 vCPUs (AMD EPYC, Intel Xeon).", "relaxations with a learned potential, and not DFT, 2 runs (168 atoms): 9 s each on one shared H100.", "rough r²SCAN relaxations of a search, in our DFT code, 9 runs (168 atoms): 36 to 234 s each on 8 vCPUs (AMD EPYC).", "r²SCAN relaxation and single point, in our DFT code, 4 runs (168 atoms): 214 to 246 s each on 8 vCPUs (AMD EPYC).", "single points in HSE06, DD-PBE0, HISS, with the search for lower states, in our DFT code, 2 runs (168 atoms): 52 to 60 s each on one H200.", "HSE06 relaxation and single point, in our DFT code, 2 runs (168 atoms): 20 to 23 s each on one H200.", "r²SCAN force constants by finite differences, in our DFT code, 3 runs (168 atoms): 247 to 253 s each on 8 vCPUs (AMD EPYC).", "single points in HSE06, DD-PBE0, HISS, with the search for lower states, in our DFT code (168 atoms): 54 s on one H100.", "HSE06 relaxation and single point, in our DFT code (168 atoms): 26 s on one H100.", "the molecule O₂ in each method, in our DFT code (2 atoms): 231 s on 8 vCPUs (AMD EPYC).", "the molecule H₂ in each method, in our DFT code (2 atoms): 114 s on 8 vCPUs (AMD EPYC).", "single points in r²SCAN, HSE06, DD-PBE0, HISS, with the search for lower states, in our DFT code (168 atoms): 117 s on one H200.", "single points in HSE06, with the search for lower states, in our DFT code (168 atoms): 53 s on one H200."]}